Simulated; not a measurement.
{"formula": "Sc3O3(PO4)", "space_group": "R3m", "property": "relaxed structure and formation energy", "method": {"name": "r²SCAN", "program": "dft", "known_error": "On oxides and halides in our tests, it missed measured formation enthalpies by 0.07 eV per atom and volumes by 1% on average. Its competing phases and elements may have used any of our builds. Put on one zero, their energies agreed within 0.13 meV per atom in nine of ten, but about one magnetic run in fifty ended in another state."}, "notes": ["A learned potential took the relaxation's first steps, and DFT finished it. No distortion of lower symmetry was looked for, except any that an order of spins or orbitals brings, so the crystal may be unstable against one.", "The hull is built from a list of measured and predicted phases of these elements, in the same method. Most of those were relaxed by a learned potential and then loosely by DFT, which in a few left the potential's cell as it was.", "In our tests the cohesive energies of 22 transition metals missed by 0.4 eV per atom on average, and a compound carries its elements' errors in proportion.", "A label such as O1 counts that element's sites, in the structure's order.", "The formation energy is relative to hcp Sc (ferromagnetic in r²SCAN, unlike the real metal; the moments lower that metal by about 40 meV per Sc atom), black P (measured enthalpies usually start from red P or else from white P, which lies higher) and O₂ molecules.", "Our list of phases has no other structure of this formula, so none was compared.", "The gap in r²SCAN is typically 20 to 30% too narrow, by our tests."], "values": {"formation_energy_eV_per_atom": -3.4, "energy_above_hull_meV_per_atom": 79, "cohesive_energy_eV_per_atom": 6.61, "band_gap_eV": 5.29, "gap_is_direct": false, "least_direct_gap_eV": 5.51, "density_g_per_cm3": 3.2, "volume_Å3_per_atom": 13.1, "magnetic_order": "none", "dimensions_of_bonding": 3, "is_polar": true, "nearest_neighbours_Å": {"P–O": 1.53, "Sc–O": 1.99}, "neighbours": {"Sc": "5 O (4 at 1.99 to 2.04 and 1 at 2.32 Å) [ScO₅ trigonal bipyramid]", "P": "4 O (3 at 1.53 and 1 at 1.58 Å)", "O1": "1 P at 1.58 Å and 3 Sc at 2.32 Å", "O2": "3 Sc (1 at 1.99 and 2 at 2.00 Å)", "O3": "1 P at 1.53 Å and 1 Sc at 2.04 Å (P–O–Sc 153°)"}, "shortest_distances_of_other_pairs_Å": {"Sc–Sc": 3.29}, "lowest_mixture_of_other_formulas": [{"formula": "ScPO4", "space_group": "I4_1/amd", "share_of_atoms": 0.545, "formation_energy_eV_per_atom": -3.164, "structure_is_from": "the Materials Project"}, {"formula": "Sc2O3", "space_group": "Ia-3", "share_of_atoms": 0.455, "formation_energy_eV_per_atom": -3.857, "structure_is_from": "the Materials Project"}], "energy_above_that_mixture_meV_per_atom": 79}, "structure": {"cell": {"a": 8.317, "c": 7.214}, "sites": [["Sc", "9b", 0.1317, 0.8683, 0], ["P", "3a", 0, 0, 0.5974], ["O", "3a", 0, 0, 0.8158], ["O", "9b", 0.2079, 0.7921, 0.7694], ["O", "9b", 0.2321, 0.7679, 0.1987]], "relaxed_in": "r²SCAN", "before_relaxation": {"source": "a calculated one from the Open Quantum Materials Database", "space_group": "R3m", "cell": {"a": 8.23, "c": 7.23}, "sites": [["Sc", "9b", 0.1327, 0.8673, 0], ["P", "3a", 0, 0, 0.6026], ["O", "3a", 0, 0, 0.8211], ["O", "9b", 0.2064, 0.7936, 0.7678], ["O", "9b", 0.2305, 0.7695, 0.2047]]}}, "notes_on_the_results": {"notes": ["Through its 5 O, Sc shares edges with 2 Sc, and corners with 4 Sc (Sc–O–Sc 123°) and 2 P. Through its 4 O, P shares corners with 6 Sc.", "The relaxed crystal is itself among the listed phases, one from OQMD.", "No moments survive from a start with parallel spins.", "The band gap is indirect, from the zone-boundary point k = (0.5, 0, 0.5) to the zone-boundary point k = (0, 1, 0.5). The least direct gap lies at the zone-boundary point k = (0, 1, 0.5). Here k is in the reciprocal axes of the conventional cell."]}, "run_times": {"relaxation_and_ground_state": ["The learned potential PET-MAD, first guess at the structure, which DFT may not use (11 atoms): 17 s on 4 vCPUs (Intel Xeon).", "r²SCAN single point, 2 runs (11 atoms): 13 s (80 k-points, spin-polarised) and 13 s (7×7×7 k-mesh) on 4 vCPUs (AMD EPYC).", "r²SCAN relaxation (11 atoms, 80 k-points, 6 steps): 14 s on 4 vCPUs (AMD EPYC).", "r²SCAN single point with band energies, 2 runs (11 atoms, 80 k-points): 10 s (bands at 26 k-points) and 15 s (bands at 66 k-points) on 4 vCPUs (AMD EPYC).", "Together these used 5.5 vCPU-minutes."]}}